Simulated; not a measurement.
{"formula": "ScZrMo4", "space_group": "F-43m", "property": "plasma frequency and Fermi velocity", "method": {"name": "r²SCAN", "program": "The DFT code and BoltzTraP2 26.3.1", "known_error": "In our tests on 28 metals, its plasma frequencies missed the measured ones by 13% in the median and were mostly too high, most of all in the magnets Fe and FeSn, at 1.7 and 2.6 times the measured."}, "notes": ["BoltzTraP2 interpolated the bands from 72 irreducible k-points. The sums over the Fermi surface are at 300 K, without spin–orbit coupling. The plasma frequency is Drude's, unscreened. All electrons are taken to have one mean free path λ, which isn't calculated. Correlations that make electrons heavier are left out."], "values": {"plasma_frequency_eV": 4.9, "rms_fermi_velocity_1e5_m_per_s": 4.59, "resistivity_times_mean_free_path_1e-16_ohm_m2": 10.8}, "structure": {"cell": {"a": 7.579}, "sites": [["Sc", "4a", 0, 0, 0], ["Zr", "4c", 0.25, 0.25, 0.25], ["Mo", "16e", 0.6252, 0.6252, 0.6252]], "relaxed_in": "r²SCAN", "starting_structure": "a calculated one from the Alexandria database"}, "ground_state": {"method": "r²SCAN", "program": "dft", "energy_above_hull_meV_per_atom": 4, "magnetic_order": "none"}, "notes_on_the_results": {"notes": ["On their own k-mesh, these sums have 0.79 states per eV and atom at the Fermi level."]}, "run_times": {"this_property": ["r²SCAN single point with band energies, 3 runs (6 atoms, 432 k-points): from 8 s (bands at 35 k-points) to 32 s (bands at 320 k-points) on 4 vCPUs (AMD EPYC), summing to 50 s.", "BoltzTraP2, band interpolation and Boltzmann transport, 2 runs (6 atoms, 8 bands): 7 s (35 irreducible k-points) and 8 s (72 irreducible k-points) on 4 vCPUs (AMD EPYC).", "Together these used 4.3 vCPU-minutes."]}}